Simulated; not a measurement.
{"formula": "AuCl", "space_group": "I4_1/amd", "property": "lattice thermal conductivity", "of": {"temperature_K": 300}, "method": {"name": "harmonic phonons by finite displacements in r²SCAN+rVV10", "program": "Our DFT code for the forces and phonopy 4.13 for the interpolation, with our own scripts for the force constants and sums", "known_error": "In our tests of r²SCAN, 11 of 136 crystals with a measured structure had an imaginary mode, and in 7 crystals whose lowest mode was at 20i to 73i cm⁻¹, VASP's lay within 9 cm⁻¹ of it."}, "notes": ["Wavevectors q are in the reciprocal axes of the conventional cell.", "The values leave out spin–orbit coupling.", "The remaining notes are on the crystal's structure and ground state.", "In our tests on compounds of Rh, Ir, Pd, Pt or Au with oxygen or a halogen, the gap in r²SCAN+rVV10 was typically 30 to 50% narrower than HSE06's, which may itself be too wide.", "With spin–orbit coupling a gap in r²SCAN+rVV10 is usually too narrow, so it needn't be nearer the real one than the gap without."], "structure": {"origin_choice": 2, "cell": {"a": 6.723, "c": 8.588}, "sites": [["Au", "8c", 0, 0, 0], ["Cl", "8e", 0, 0.25, 0.1844]], "relaxed_in": "r²SCAN+rVV10", "starting_structure": "a calculated one from the Materials Project"}, "values": {"conductivity_W_per_m_K": null}, "ground_state": {"method": "r²SCAN+rVV10", "program": "our DFT code", "energy_above_hull_meV_per_atom": 9, "magnetic_order": "none"}, "notes_on_the_results": {"notes": ["No conductivity was calculated, since the Boltzmann equation needs every phonon to be real.", "There are imaginary modes at 1 of the 7 wavevectors that were calculated. The lowest calculated mode is 18i cm⁻¹ at the zone-boundary point q = (0, 0, 1). It has 99% of its kinetic energy on Cl, and moves the atoms mostly perpendicular to c. Cl moves furthest. So the crystal would probably distort at 0 K, unless zero-point motion prevents it. Heat can make such a structure stable, which harmonic phonons can't show."]}, "run_times": {"this_property": ["Our DFT code, r²SCAN+rVV10 single point, 7 runs (8 atoms, 128 k-points): 10 to 24 s each on 4 vCPUs (AMD EPYC), summing to 2.2 min.", "Our DFT code, r²SCAN+rVV10 single point, 23 runs: from 10 s (16 atoms, 64 k-points) to 39 s (32 atoms, 32 k-points) on 16 vCPUs, summing to 8.2 min.", "Our DFT code, r²SCAN DFPT permittivity and Born charges with their ground state (8 atoms, 72 k-points, 6×6×6 k-mesh for the density and further k-points of its own for the field's response): 85 s on 4 vCPUs (AMD EPYC).", "phonopy, phonon spectrum and thermal properties from given force constants (8 atoms): 2 s on 4 vCPUs (Intel Xeon).", "phonopy, phonon density of states from given force constants (8 atoms): 3 s on 4 vCPUs (Intel Xeon).", "Together these used 2.4 vCPU-hours."]}}